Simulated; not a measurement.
{"formula": "CoGa2IO8", "space_group": "Cmmm", "property": "relaxed structure and formation energy", "method": {"name": "r²SCAN", "program": "dft", "known_error": "On oxides and halides in our tests, it missed measured formation enthalpies by 0.07 eV per atom and volumes by 1% on average. Its competing phases and elements may have used any of our builds. Put on one zero, their energies agreed within 0.13 meV per atom in nine of ten, but about one magnetic run in fifty ended in another state."}, "notes": ["A learned potential took the relaxation's first steps, and DFT finished it. No distortion of lower symmetry was looked for, except any that an order of spins or orbitals brings, so the crystal may be unstable against one.", "The values with spin–orbit coupling rest on a further run, with no atom moved. All the others leave it out.", "The hull is built from a list of measured and predicted phases of these elements, in the same method. Most of those were relaxed by a learned potential and then loosely by DFT, which in a few left the potential's cell as it was.", "In our tests the cohesive energies of 22 transition metals missed by 0.4 eV per atom on average, and a compound carries its elements' errors in proportion.", "A label such as O1 counts that element's sites, in the structure's order.", "Our list of phases has no other structure of this formula, so none was compared."], "caution": "Some of these results are doubtful; see the notes after them.", "values": {"formation_energy_eV_per_atom": -1.193, "energy_above_hull_meV_per_atom": 37, "cohesive_energy_eV_per_atom": 4.06, "band_gap_eV": 0.73, "gap_is_direct": false, "least_direct_gap_eV": 0.98, "density_g_per_cm3": 6.16, "volume_Å3_per_atom": 10.18, "magnetic_order": "none", "kind_of_order_is_decided_in_this_method": false, "list_of_orders": [{"order": "spins opposed in half of the Co–Co pairs at 4.54 Å and all at 6.03 Å (2.9 μB on Co)", "energy_meV_per_magnetic_atom": -36}, {"order": "spins opposed in half of the Co–Co pairs at 4.54 Å and none at 6.03 Å (2.9 μB on Co)", "energy_meV_per_magnetic_atom": -26}, {"order": "spins opposed in none of the Co–Co pairs at 4.54 Å and all at 6.03 Å (2.9 μB on Co)", "energy_meV_per_magnetic_atom": -10.8}, {"order": "spins opposed in all of the Co–Co pairs at 4.54 Å and all at 6.03 Å (2.9 μB on Co)", "energy_meV_per_magnetic_atom": -9.8}, {"order": "parallel spins (2.9 μB on Co)", "energy_meV_per_magnetic_atom": 0}], "formation_energy_with_spin_orbit_eV_per_atom": -1.186, "band_gap_with_spin_orbit_eV": 0.74, "least_direct_gap_with_spin_orbit_eV": 0.98, "dimensions_of_bonding": 3, "is_polar": false, "nearest_neighbours_Å": {"Ga–O": 1.87, "Co–O": 1.88, "I–O": 1.89}, "neighbours": {"Co": "6 O (2 at 1.88 and 4 at 1.93 Å) [CoO₆ octahedron, angles 79 to 101°]", "Ga": "6 O (2 at 1.87, 2 at 1.97 and 2 at 2.10 Å) [GaO₆ octahedron, uneven bonds, angles 77 to 99°]", "I": "6 O (4 at 1.89 and 2 at 1.91 Å) [IO₆ octahedron, angles 81 to 99°]", "O1": "2 Ga at 1.87 Å and 1 Co at 1.88 Å", "O2": "1 I at 1.91 Å and 2 Ga at 1.97 Å", "O3": "1 I at 1.89 Å, 1 Co at 1.93 Å and 1 Ga at 2.10 Å"}, "shortest_distances_of_other_pairs_Å": {"Ga–Ga": 2.75, "Co–Ga": 3.43}, "lowest_mixture_of_other_formulas": [{"formula": "Ga(IO3)3", "space_group": "P6_3", "share_of_atoms": 0.361, "formation_energy_eV_per_atom": -0.623, "structure_is_from": "the Materials Project"}, {"formula": "Ga2O3", "space_group": "C2/m", "share_of_atoms": 0.347, "formation_energy_eV_per_atom": -2.087, "structure_is_from": "the Materials Project"}, {"formula": "CoO2", "space_group": "Pnnm", "share_of_atoms": 0.25, "formation_energy_eV_per_atom": -1.12, "structure_is_from": "our own calculations"}, {"formula": "O2", "space_group": "C2/m", "share_of_atoms": 0.042, "formation_energy_eV_per_atom": -0.028, "structure_is_from": "the Materials Project"}], "energy_above_that_mixture_meV_per_atom": 37}, "structure": {"cell": {"a": 6.276, "b": 6.661, "c": 5.843}, "sites": [["Co", "2a", 0, 0, 0], ["Ga", "4l", 0, 0.5, 0.2355], ["I", "2d", 0, 0, 0.5], ["O", "4g", 0.2993, 0, 0], ["O", "4h", 0.3049, 0, 0.5], ["O", "8n", 0, 0.1846, 0.2542]], "relaxed_in": "r²SCAN", "before_relaxation": {"source": "a calculated one from the Alexandria database", "space_group": "Cmmm", "cell": {"a": 6.283, "b": 6.684, "c": 6.088}, "sites": [["Co", "2a", 0, 0, 0], ["Ga", "4l", 0, 0.5, 0.2402], ["I", "2d", 0, 0, 0.5], ["O", "4g", 0.2982, 0, 0], ["O", "4h", 0.3054, 0, 0.5], ["O", "8n", 0, 0.1884, 0.2648]]}}, "notes_on_the_results": {"notes": ["Through its 6 O, Co shares edges with 2 I, and corners with 8 Ga. Through its 6 O, Ga shares edges with 2 Ga, and corners with 4 Co and 4 I. Through its 6 O, I shares edges with 2 Co, and corners with 8 Ga.", "The formation energy is relative to ferromagnetic fcc Co (lower in r²SCAN than its usual form), α-Ga, solid I₂ and O₂ molecules.", "A rougher run with a net moment of 2 μB held in the primitive cell lay 23 meV per atom lower, so a state with moments probably lies lower. In the run that had moments, the largest on an atom was 1.70 μB.", "This is the lowest state found from seven collinear starts. The list's distances and energies, per Co, are from rougher runs with fewer k-points, on the structure relaxed from parallel spins. With the two compared states relaxed and with the full k-points, this state lies 99 meV per Co below parallel spins. Of the final runs with clear moments, the lowest is antiferromagnetic, with moments of up to 2.9 μB, and lies 63 meV per Co above the ground state. The list leaves out further states, from −0.1 up.", "The band gap is indirect, from the zone-boundary point k = (0, 1, 0.5) to Γ. The least direct gap lies at Γ. Here k is in the reciprocal axes of the conventional cell.", "At its size, the gap in r²SCAN is typically 20 to 40% too narrow, by our tests, and can be under half the real one."]}, "run_times": {"relaxation_and_ground_state": ["The learned potential PET-OMat, first guess at the structure, which DFT may not use (12 atoms): 8 s on 4 vCPUs (AMD EPYC).", "r²SCAN single point, 12 runs: from 9 s (12 atoms, 150 k-points, light settings) to 33 s (12 atoms, 288 k-points, spin-polarised) on 4 vCPUs (Intel Xeon), summing to 3.9 min.", "r²SCAN single point, 5 runs (24 atoms, spin-polarised): from 5 s (96 k-points, light settings) to 23 s (144 k-points) on 16 vCPUs, summing to 61 s.", "r²SCAN relaxation (12 atoms, 150 k-points, spin-polarised, 7 steps): 15 s on 16 vCPUs (Intel Xeon).", "r²SCAN relaxation (12 atoms, 150 k-points, 8 steps): 20 s on 4 vCPUs (Intel Xeon).", "r²SCAN single point with band energies (12 atoms, 192 k-points, bands at 188 k-points): 7 s on 16 vCPUs (Intel Xeon).", "r²SCAN single point with band energies (12 atoms, 192 k-points, bands at 25 k-points): 14 s on 4 vCPUs (Intel Xeon).", "r²SCAN+SOC single point with band energies (12 atoms, 96 k-points, bands at 10 k-points): 8 s on 16 vCPUs (Intel Xeon).", "Together these used 43 vCPU-minutes."]}}